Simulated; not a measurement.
{"defect": "a dangling bond on Ge, backed by three Ge", "passivant": "H", "place": "0.7 Å into the Ge from interface 1, Ge(001) under SiO₂", "stack": "SiO₂ on Ge(001)", "series": ["one dangling bond's passivants (at H97, a dangling bond on Ge, backed by three Ge) in a stack of SiO₂ on Ge(001), by the passivant", "H on the dangling bonds in a stack of SiO₂ on Ge(001)"], "model": "The clean cell has 201 atoms and is 11.4 × 11.4 Å in the plane. It repeats 17 Å of Ge and 12 Å of amorphous SiO₂, with no vacuum. In the plane the Ge has r²SCAN's lattice constant (a = 5.677 Å). The film is one small, fully bonded network of about 2.2 g/cm³, which stands in for the glass. The channel's atoms with one, two and three bonds to O number 2, 5 and 0 at interface 1, and 2, 6 and 0 at interface 2. The cell is one of 48 networks that were annealed by switching bonds under a model of springs, with four H atoms on chosen sorts of site. The learned potential PET-MAD relaxed the lowest, and r²SCAN chose among eight for a low energy, a clean gap, a small field in the channel and a usual density. The cell was aged until 47 anneals and pushes with PET-MAD proposed nothing that r²SCAN put 0.01 eV lower. r²SCAN then relaxed its atoms and its period. A real interface has many local structures, and this is only one.", "method": "Plane-wave PAW DFT in our DFT code, with waves that fade out about a cutoff of 510 eV and end at 561, the one k-point (¼, ¼, ¼) and 0.01 eV of Gaussian smearing. The meta-GGA r²SCAN and the screened hybrid HSE06 each relaxed all the atoms, at a fixed lattice. The learned potential PET-MAD, which knows no charge, relaxed 10 starts of the bare defect and 12 with the passivant, and proposed their forms. Rough neutral single points, and then the relaxed states' orbitals, suggested which charges could be stable with the Fermi level between about -1.6 and 2.5 eV on HSE06's scale below. No charge past ±4 was tried, nor past ±2 in a cell that differs from the clean one only by an O atom or an added H. r²SCAN relaxed the likeliest forms, and any that were built by rule, with the charge +1, 0 or −1 when bare and 0 or −2 with the passivant. In each charge that the passivated one held, it also relaxed any new form among the lowest two that another learned potential found from those forms and 32 or more distortions. HSE06 relaxed the lowest of them, and further starts. Each charge's lowest state was then solved again with a free spin and a search for lower electronic states. A charge counts only if it stays at the defect, and its periodic images are removed by this study's own solution of Komsa and Pasquarello's model for layered dielectrics. The single points are only of the charges that HSE06 holds. So small a cell can't show a shallow level. A layer's band edges are calculated apart, in the same functional on a k-mesh, and lined up by the potential at its inner atoms. They are the bulk material's, and lack a thin layer's confinement, though a monolayer's are those of the lone sheet. A crystal's have r²SCAN's shift from spin–orbit coupling, which nothing else has, and a glass's lie in the tails of its bands. No energy has vibrations or temperature.", "known_errors": "Against 10 measured activation energies of H₂'s reaction with dangling bonds and of the H's loss, with zero-point terms, HSE06 was 0.35 eV off on average (16% of their size). That missed our marks, but beat predicting no change between like cases. The others' mean misses were: HISS 0.36 eV (17%), r²SCAN 0.39 eV (18%). At the Si and Ge of a channel, its barriers counted from H₂ in the gas were on average 0.33 eV too low (21%), and its energies to free an H atom 0.48 eV too high (18%). Some of the measured barriers count from H₂ dissolved in the oxide, which could move that first error by 0.1 eV (6%) either way. Those are all in Si, SiGe, SiC or SiO₂, and no other material's, passivant's or step's energy was checked. r²SCAN's anharmonic X–H stretches were on average 2.6% from 12 measured ones, some of them on free surfaces. That failed our check, as it did no better between like cases than predicting no change. Against 10 measured levels of dangling bonds at Si and SiC under SiO₂, HSE06 was 0.58 eV off on average (28% of the gap). That failed our check, as it did no better between like cases than predicting no change. On Si its +1/0 levels were on average 0.31 eV too low (28%), and its 0/−1 levels 0.13 eV too high (12%). On SiC those of a C adatom over a second-layer C, which may not be the measured centre, were 2.01 eV too high (62%). Against 46 measured levels of main-group defects in bulk crystals, placed in the middle of such stacks' channels, HSE06 gave a value for 43, and was 0.13 eV off on average (7% of the gap). That missed our marks, but beat predicting no change between like cases. Against 24 measured levels of transition metals placed likewise, HSE06 was 0.18 eV off on average (13% of the gap). That passed our check. Against 9 measured levels in insulators, which are less surely assigned, HSE06 gave a value for 7, and was 0.54 eV off on average (8% of the insulator's calculated gap), mostly too low. That missed our marks, but beat predicting no change between like cases. Against 36 measured valence offsets at insulators, HSE06 was 0.73 eV off on average (36% of their size), mostly too low. That missed our marks, but beat predicting no change between like cases. HSE06's isotropic hyperfine couplings were a median of 22% from 9 measured ones. That missed our marks, but beat predicting no change between like cases. A 4×4 k-mesh moved r²SCAN's formation energies of seven defects by up to 0.03 eV (about 1%) in a stack on Si that is 12 Å wide, and a Si vacancy's by 0.18 eV (about 5%) in one of 11 Å. The search for forms had one round unless the method says two, and it can miss a lower one, above all in a glass. After one round, a harder search put some charge over 0.1 eV lower in r²SCAN in 18 of 70 random defects, by 0.55 eV on average (19% of those formation energies) and up to 1.3. After two, a third round did so in 8 of 50 others, by 0.47 eV on average (23% of those formation energies) and up to 1.0. A state with fewer than two unpaired electrons had our DFT code's light search for lower electronic states, and its standard one lowered none of 180 such states. In 139 defects, VASP's r²SCAN levels on the same structures differed by 0.02 eV on average (0.8% of the first layer's HSE06 gap). In 73 cases drawn at random, a wider search from another seed found a passivated form over 0.1 eV lower in r²SCAN for 21, by up to 3.44 eV (74% of its binding energy). In 69 cases, VASP's r²SCAN binding energy on the same structures differed by 0.03 eV on average (0.5%).", "notes": ["The passivated site is the clean stack's own, which was built round this H.", "In each charge the search preferred forms in which the passivant stays as a cap on that atom. One with other bonds can be lower.", "The lone interstitial: In HSE06's charge +1 it brings the new bonds Ge49–H202 and Ge58–H202. In HSE06's charge −1 it brings the new bond Ge58–H202.", "Bare: At a level outside the gap of Ge, one of the two charges would in time give its carrier to those bands. It stays at the defect here, since this thin cell's gap is wider or its own atoms hold it.", "With the passivant: Other charges were tried only in r²SCAN, which gave none that HSE06 took up. This cell can't show a shallow level.", "With the passivant: The defect may have further levels in its own layer's wider gap, since a charge whose orbital lies in the bands of Ge can't be kept on it here."], "conventions": "Edges, levels and orbitals count from each functional's own valence edge of Ge, where that layer comes nearest to the bare defect, though a lone interstitial inside that layer counts from the edge at its own place. A built-in field makes that edge vary with depth, which moves any energy that changes the charge. A binding energy is what it takes to remove the passivant, and a reaction energy is negative where passivation gives energy off. An energy at an edge or at mid-gap has the Fermi level there in Ge, and each defect in its lowest held charge. Atoms keep their numbers in the clean stack, added ones follow those, and z runs across the layers. Each near atom is at its periodic image nearest the defect, so a bond may cross the cell's edge. An IAO charge is an atom's charge in our DFT code's intrinsic atomic orbitals.", "band_edges_eV": {"HSE06": {"Ge": {"valence": 0.0, "conduction": 0.67}, "amorphous SiO₂": {"valence": -3.39, "conduction": 4.09}}, "HISS": {"Ge": {"valence": 0.0, "conduction": 0.93}, "amorphous SiO₂": {"valence": -3.91, "conduction": 4.63}}, "TASK": {"Ge": {"valence": 0.0, "conduction": 0.73}, "amorphous SiO₂": {"valence": -3.02, "conduction": 5.48}}, "r²SCAN": {"Ge": {"valence": 0.0, "conduction": 0.26}, "amorphous SiO₂": {"valence": -2.72, "conduction": 3.65}}, "G₀W₀ from HSE06, in the bulk crystal, on HSE06's scale, with no like correction to the defect's levels": {"known_error": "G₀W₀'s edges aren't shown to be better than the hybrids'.", "Ge": {"valence": -0.51, "conduction": 0.27}}}, "binding_energy_eV": {"against a free H atom": {"with both in charge 0": {"HSE06": 3.1, "HISS": 3.19, "r²SCAN": 3.13}, "at the valence edge": {"HSE06": 3.05, "HISS": 3.19, "r²SCAN": 2.87}, "at mid-gap": {"HSE06": 2.72, "HISS": 2.96, "r²SCAN": 2.74}, "at the conduction edge": {"HSE06": 2.39, "HISS": 2.49, "r²SCAN": 2.61}}, "against interstitial H, as found at one place 7.0 Å into the Ge": {"at the valence edge, where HSE06 gives that the charge +1": {"HSE06": 2.02, "r²SCAN": 1.89}, "at mid-gap, where HSE06 gives that the charge +1": {"HSE06": 2.02, "r²SCAN": 1.89}, "at the conduction edge, where HSE06 gives that the charge −1": {"HSE06": 1.4, "r²SCAN": 1.74}}}, "reaction_energy_at_mid-gap_eV": {"exchanging atoms with H₂ molecules": {"HSE06": -0.46, "HISS": -0.69, "r²SCAN": -0.41}}, "effect on the gap of Ge": {"bare, it has the charge −1 across the gap, as a fixed charge or an ionised acceptor; with the passivant, it is neutral across the gap": ["HSE06", "r²SCAN"], "bare, it has a deep level in the gap; with the passivant, it is neutral across the gap": ["HISS"]}, "lowest_held_charges_as_the_Fermi_level_rises_through_that_gap": {"bare": {"HSE06": ["−1"], "HISS": ["0", "−1"], "TASK": ["−1"], "r²SCAN": ["−1"]}, "passivated": {"HSE06": ["0"], "HISS": ["0"], "r²SCAN": ["0"]}}, "charge_transition_levels_eV": {"bare": {"+1/0": {"HSE06": -0.43, "HISS": -0.33, "TASK": -0.67}, "0/−1": {"HSE06": -0.04, "HISS": 0.23, "TASK": -0.19, "r²SCAN": -0.25}}, "passivated": "No deep level was found."}, "agreement_of_the_functionals": {"spread_of_the_binding_energy_at_mid-gap": "0.24 eV, or 9% of HSE06's binding energy", "all_give_the_reaction_with_the_elements_one_sign": true, "all_give_one_effect_on_the_gap": false}, "bare_at_mid-gap_in_HSE06": [{"charge": "−1", "net_spin_moment_mu_B": 0, "atoms": [{"atom": "Ge92", "bonds_angstrom": {"Ge83": 2.521, "Ge84": 2.531, "Ge91": 2.572}, "bond_angles_degrees": [91.2, 95.0, 96.4], "iao_charge": -0.08, "iao_charge_in_the_clean_stack": 0.08}], "largest_move_of_a_host_atom_angstrom": {"within 5 Å": 0.48, "beyond": 0.04}, "localised_orbitals": [{"eV": -0.39, "spin": "both", "filling": 1.0, "share_on_the_near_atoms": 0.59, "largest_shares": {"Ge92": 0.28, "Ge84": 0.07, "Ge91": 0.07, "Ge76": 0.05}}], "included_correction_for_periodic_images_eV": 0.03}], "passivated_in_HSE06": [{"charge": "0", "net_spin_moment_mu_B": 0, "atoms": [{"atom": "Ge92", "bonds_angstrom": {"H97": 1.527, "Ge83": 2.443, "Ge84": 2.448, "Ge91": 2.502}, "bond_angles_degrees": [102.7, 107.6, 108.4, 110.0, 112.7, 114.7], "iao_charge": 0.08, "iao_charge_in_the_clean_stack": 0.08}, {"atom": "H97", "bonds_angstrom": {"Ge92": 1.527}, "iao_charge": -0.01, "iao_charge_in_the_clean_stack": -0.01}], "distances_across_the_defect_angstrom": {"Ge92–H97": 1.53}, "largest_move_of_a_host_atom_angstrom": {"within 5 Å": 0.01, "beyond": 0.0}, "included_correction_for_periodic_images_eV": 0.0, "near_atoms_angstrom": {"Ge92": [-0.15, -0.17, -0.73], "H97": [0.15, 0.17, 0.73], "Ge83": [-1.05, 1.74, -1.97], "Ge84": [1.76, -1.07, -1.98], "Ge91": [-2.0, -1.84, -0.87], "O195": [2.23, 2.43, 0.76], "O166": [-1.56, -1.13, 2.81], "O196": [1.69, 0.89, 2.91], "O136": [3.32, 0.09, 1.06], "O172": [-2.86, -1.97, 0.69], "Si109": [2.8, 1.38, 1.86], "Si129": [-2.23, -2.42, 2.1], "O180": [-2.64, 1.25, 2.83], "Si103": [-1.86, 0.18, 3.71], "Ge76": [0.42, -2.48, -3.49], "Ge75": [-2.44, 0.48, -3.58], "O201": [-0.5, 0.87, 4.24], "Ge81": [-1.04, -3.8, -2.01], "Si114": [1.04, 0.4, 4.3]}}], "hydrogen's_vibrations_in_r²SCAN": {"charge": "0", "stretches_with_only_that_bond's_atoms_moving_per_cm": [{"bond": "Ge92–H97", "length_angstrom": 1.526, "with_H": {"harmonic": 2121, "anharmonic_fundamental": 2056}, "with_D": {"harmonic": 1511, "anharmonic_fundamental": 1478}}], "harmonic_modes_of_its_H_with_all_other_atoms_held_per_cm": [526, 567, 2109], "their_zero_point_energy_eV": {"H": 0.198, "D": 0.14}}, "charges_tried_and_not_held_with_the_passivant": {"r²SCAN": {"−2": "an electron lay in the stack's own empty states, wholly or in part"}}, "run_times": ["r²SCAN relaxation in our DFT code, 36 runs (200 to 202 atoms): 65 to 906 s each on 16 vCPUs (AMD EPYC, AMD EPYC 9755, AMD EPYC 9R45, Intel Xeon, Intel Xeon 6975P-C).", "search of the defect's forms with the learned potential PET-MAD, 4 runs (200 to 202 atoms): 175 to 269 s each on 16 vCPUs (AMD EPYC).", "r²SCAN single point with a search for lower states in our DFT code, 7 runs (200 to 202 atoms): 143 to 474 s each on 16 vCPUs (AMD EPYC, AMD EPYC 9755, Intel Xeon).", "r²SCAN rough single points on the proposed forms in our DFT code, 7 runs (200 to 202 atoms): 52 to 177 s each on 16 vCPUs (AMD EPYC, AMD EPYC 9755, Intel Xeon, Intel Xeon 6975P-C).", "HSE06 relaxation in our DFT code, 5 runs (201 to 202 atoms): 404 to 1,610 s each on 16 vCPUs (AMD EPYC, Intel Xeon).", "HSE06 single point with a search for lower states in our DFT code (201 atoms): 45 s on one H200.", "HSE06 relaxation in our DFT code, 3 runs (200 atoms): 15 to 27 s each on one H100.", "HSE06 single point with a search for lower states in our DFT code, 2 runs (200 atoms): 43 to 45 s each on one H100.", "HSE06 single point with a search for lower states in our DFT code, 5 runs (200 to 202 atoms): 923 to 1,438 s each on 32 vCPUs (AMD EPYC 9755, Intel Xeon).", "HISS single point with a search for lower states in our DFT code, 3 runs (200 atoms): 56 to 71 s each on one H100.", "HISS single point with a search for lower states in our DFT code (201 atoms): 64 s on one H200.", "TASK single point with a search for lower states in our DFT code, 3 runs (200 atoms): 14 to 36 s each on one H100.", "TASK single point with a search for lower states in our DFT code (201 atoms): 155 s on 16 vCPUs (AMD EPYC).", "relaxations with a learned potential, and not DFT, 7 runs (201 to 202 atoms): 4 to 13 s each on one shared H100.", "HISS single point with a search for lower states in our DFT code (201 atoms): 3,020 s on 32 vCPUs (Intel Xeon).", "r²SCAN displacements of hydrogen in our DFT code (201 atoms): 1,111 s on 16 vCPUs (Intel Xeon).", "HSE06 relaxation in our DFT code (202 atoms): 601 s on 32 vCPUs (Intel Xeon)."]}